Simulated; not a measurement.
{"material": "amorphous Hf₀.₈Al₀.₂O₁.₁₆N₀.₅ on GaN", "family": "amorphous insulators on GaN and silicon carbide", "design": {"channel": "GaN", "host": "Hf", "guest": "Al", "share": 0.2, "nitrogen": 0.3}, "what": "one cell of amorphous Hf₀.₈Al₀.₂O₁.₁₆N₀.₅", "formula": "Al8Hf32N20O46", "method": "Quenched from the melt with the learned potential PET-MAD, which also gave the vibrations, and relaxed with its cell in r²SCAN (our DFT code). The gap with vibrations is from one snapshot, so its difference from the gap at rest is noisy. A gap is at Γ. It passes over one filled level for every 20 anions, and up to as many empty ones that are spread over fewer than ten atoms. The optical permittivity is from r²SCAN in VASP.", "check_against_measurements": {"summary": "Barriers for holes were compared with 18 photoemission values from three groups, mostly of simple oxides on GaN. A change of insulator within one group's values was 0.63 eV off, against 1.03 eV for predicting no change, but among the metal oxides alone it was hardly better than predicting no change. Barriers for electrons failed the same check (1.6 eV off, no better than no change), and oxynitrides, the interface's own dipole and the other properties are unchecked.", "properties": {"barrier for holes": {"bar": "missed, with an error in a change of 0.63 eV, where 0.5 was allowed and predicting no change gives 1.03", "least_change_taken_as_resolved": "0.65 eV"}}, "failed": {"barrier for electrons": "an error in a change of 1.63 eV, against a bar of 0.50 and 1.60 for predicting no change"}}, "known_limit": "Against 12 measured cases on GaN and SiC, ten of this method's conduction edges were within about 0.8 eV, as often high as low. MgO's was about 3 eV too low, and that of an oxide of Al and Ti 1.5 eV too high. So a change in the barrier for electrons between insulators was no better than predicting none.", "caveats": ["By our own rule, a cell is partly crystallised if its cations' strongest Bragg peak is over half a perfect crystal's. Glassy ones have 0.15 to 0.4 of it, and some lie between.", "The hybrid's gaps of these glasses can miss those of real films by about 2 eV either way. Silica's is 9.9 eV against a measured 8.9 (Afanas'ev and Stesmans, 2000), and MgO's barriers on GaN are 2.3 eV for holes and 0.1 for electrons, against a measured 1.2 and 2.8 (Supardan and colleagues, 2019)."], "quench_ps": 13.8, "partly_crystallised": false, "density_g_cm3": 8.345, "optical_permittivity_zz": 4.581, "gap_ev": {"r2scan": 3.278, "hse06": 4.119, "dielectric_dependent_pbe0": 4.613, "dielectric_dependent_pbe0_with_vibrations": 4.443}, "cations": {"Al": {"anions_around": 4.625, "median_bond_angstrom": 1.835}, "Hf": {"anions_around": 5.969, "median_bond_angstrom": 2.125}}, "largest_force_left_ev_angstrom": 0.036, "structure_from_learned_potential": {"lattice_angstrom": [[11.198, 0.0, 0.0], [0.0, 11.198, 0.0], [0.0, 0.0, 11.198]], "sites_fractional": [["O", 0.5241, 0.4371, 0.3051], ["Al", 0.3696, 0.6404, 0.9607], ["Hf", 0.7351, 0.8832, 0.9283], ["Hf", 0.5822, 0.4432, 0.495], ["Hf", 0.7243, 0.6816, 0.1521], ["Hf", 0.9101, 0.4498, 0.1286], ["O", 0.8807, 0.3432, 0.9804], ["O", 0.1702, 0.2866, 0.4058], ["O", 0.4584, 0.9626, 0.5844], ["N", 0.7403, 0.499, 0.1553], ["O", 0.3565, 0.7658, 0.3418], ["O", 0.5483, 0.0892, 0.007], ["Hf", 0.4621, 0.2271, 0.0691], ["Hf", 0.4214, 0.105, 0.3162], ["N", 0.7237, 0.5787, 0.4984], ["Hf", 0.7215, 0.6343, 0.6799], ["Al", 0.2824, 0.8769, 0.8938], ["Hf", 0.4603, 0.8492, 0.1445], ["Al", 0.9972, 0.2483, 0.9097], ["Hf", 0.0318, 0.2249, 0.6511], ["O", 0.5459, 0.5677, 0.6653], ["O", 0.4997, 0.59, 0.8938], ["O", 0.4825, 0.1737, 0.7892], ["N", 0.787, 0.0506, 0.302], ["N", 0.1502, 0.927, 0.9861], ["Hf", 0.2, 0.0777, 0.0857], ["Hf", 0.8766, 0.8987, 0.3509], ["N", 0.7065, 0.326, 0.4242], ["O", 0.7145, 0.7995, 0.7394], ["Hf", 0.9164, 0.5895, 0.4632], ["N", 0.3237, 0.0136, 0.7997], ["O", 0.1076, 0.3634, 0.9319], ["Hf", 0.2662, 0.9592, 0.6361], ["O", 0.0605, 0.6038, 0.8141], ["O", 0.926, 0.3063, 0.7667], ["Hf", 0.419, 0.6067, 0.2657], ["N", 0.566, 0.1901, 0.2216], ["Hf", 0.1322, 0.0943, 0.4194], ["Hf", 0.0365, 0.8103, 0.082], ["N", 0.3853, 0.6933, 0.1104], ["O", 0.5213, 0.3708, 0.0014], ["O", 0.7427, 0.7095, 0.9697], ["N", 0.9227, 0.8505, 0.907], ["Hf", 0.3056, 0.2073, 0.7986], ["Hf", 0.0002, 0.3433, 0.363], ["O", 0.5553, 0.3457, 0.6384], ["N", 0.2816, 0.9827, 0.4214], ["O", 0.2972, 0.4742, 0.2228], ["N", 0.824, 0.7317, 0.3068], ["Hf", 0.2224, 0.3758, 0.0842], ["O", 0.6783, 0.3015, 0.821], ["O", 0.1355, 0.7713, 0.221], ["O", 0.9508, 0.5102, 0.3058], ["N", 0.8661, 0.2842, 0.2322], ["O", 0.7946, 0.0641, 0.0432], ["O", 0.348, 0.0096, 0.169], ["O", 0.9453, 0.9237, 0.1767], ["Hf", 0.9197, 0.121, 0.1658], ["O", 0.6144, 0.9719, 0.8146], ["Hf", 0.9007, 0.6603, 0.8841], ["Hf", 0.6625, 0.0399, 0.1582], ["O", 0.2336, 0.5757, 0.6645], ["O", 0.3261, 0.2467, 0.2103], ["O", 0.2911, 0.7269, 0.8538], ["Hf", 0.6755, 0.348, 0.2469], ["N", 0.3933, 0.519, 0.4632], ["O", 0.5178, 0.9492, 0.3265], ["O", 0.0979, 0.104, 0.2404], ["O", 0.1738, 0.1113, 0.6029], ["O", 0.5203, 0.762, 0.5205], ["O", 0.1732, 0.3152, 0.7121], ["Al", 0.6132, 0.2156, 0.7044], ["Hf", 0.7778, 0.165, 0.454], ["Hf", 0.0996, 0.7074, 0.662], ["Hf", 0.3295, 0.3667, 0.369], ["O", 0.7452, 0.8795, 0.4912], ["N", 0.2886, 0.2086, 0.9834], ["O", 0.0736, 0.6922, 0.4745], ["O", 0.2653, 0.5161, 0.9758], ["N", 0.6417, 0.8699, 0.096], ["N", 0.7801, 0.5327, 0.8114], ["O", 0.2785, 0.7834, 0.5615], ["O", 0.4227, 0.8982, 0.9696], ["N", 0.9616, 0.1843, 0.4807], ["Hf", 0.6326, 0.9394, 0.6328], ["Al", 0.4792, 0.0239, 0.8769], ["Al", 0.0436, 0.9529, 0.8446], ["Hf", 0.1811, 0.8098, 0.3834], ["N", 0.5795, 0.6929, 0.26], ["O", 0.0798, 0.3728, 0.1822], ["O", 0.9794, 0.4334, 0.5202], ["O", 0.959, 0.632, 0.0535], ["N", 0.6915, 0.1092, 0.6071], ["O", 0.0357, 0.1543, 0.0314], ["Hf", 0.1938, 0.4744, 0.8129], ["Al", 0.8092, 0.3782, 0.8428], ["N", 0.1198, 0.8771, 0.7197], ["O", 0.3634, 0.3876, 0.7987], ["Al", 0.426, 0.8766, 0.4454], ["Hf", 0.5337, 0.4352, 0.8295], ["Hf", 0.3913, 0.6342, 0.5959], ["Hf", 0.6667, 0.7298, 0.4123], ["O", 0.028, 0.1124, 0.8049], ["O", 0.4179, 0.2319, 0.4382], ["O", 0.0412, 0.9317, 0.4194], ["O", 0.9128, 0.6721, 0.641]]}, "structure_after_r2scan": {"lattice_angstrom": [[11.271, 0.019, -0.315], [0.019, 11.086, 0.164], [-0.315, 0.164, 11.068]], "sites_fractional": [["O", 0.541, 0.4403, 0.2845], ["Al", 0.3682, 0.6409, 0.9855], ["Hf", 0.7492, 0.896, 0.9288], ["Hf", 0.609, 0.4347, 0.4643], ["Hf", 0.7151, 0.6867, 0.1475], ["Hf", 0.9175, 0.4649, 0.105], ["O", 0.8887, 0.3545, 0.9628], ["O", 0.1507, 0.2897, 0.4126], ["O", 0.4604, 0.9629, 0.5886], ["N", 0.7475, 0.5073, 0.1339], ["O", 0.3486, 0.723, 0.3897], ["O", 0.5375, 0.0916, 0.0045], ["Hf", 0.4541, 0.2154, 0.0878], ["Hf", 0.4223, 0.0828, 0.3327], ["N", 0.7158, 0.5892, 0.5056], ["Hf", 0.6701, 0.6395, 0.6783], ["Al", 0.2781, 0.8707, 0.8895], ["Hf", 0.4616, 0.8464, 0.1463], ["Al", 0.0015, 0.2567, 0.8939], ["Hf", 0.0341, 0.2571, 0.6308], ["O", 0.5097, 0.5732, 0.7139], ["O", 0.5123, 0.5886, 0.9624], ["O", 0.4814, 0.1739, 0.7746], ["N", 0.7977, 0.0529, 0.2863], ["N", 0.1538, 0.9274, 0.9831], ["Hf", 0.1991, 0.0742, 0.0861], ["Hf", 0.8794, 0.8963, 0.3393], ["N", 0.7358, 0.3262, 0.3976], ["O", 0.7317, 0.7978, 0.7353], ["Hf", 0.9098, 0.5892, 0.4722], ["N", 0.3238, 0.0185, 0.8059], ["O", 0.1094, 0.3727, 0.9287], ["Hf", 0.2679, 0.9686, 0.6395], ["O", 0.0665, 0.6083, 0.8131], ["O", 0.9197, 0.3135, 0.7497], ["Hf", 0.4169, 0.5933, 0.274], ["N", 0.5601, 0.1654, 0.2389], ["Hf", 0.123, 0.0911, 0.4204], ["Hf", 0.0343, 0.8065, 0.0672], ["N", 0.3569, 0.7052, 0.1318], ["O", 0.5543, 0.3508, 0.0425], ["O", 0.7627, 0.723, 0.9704], ["N", 0.9286, 0.8666, 0.8919], ["Hf", 0.308, 0.2129, 0.7983], ["Hf", 0.9747, 0.3434, 0.3531], ["O", 0.5807, 0.3568, 0.6152], ["N", 0.2743, 0.9718, 0.4212], ["O", 0.2982, 0.461, 0.2294], ["N", 0.8117, 0.7292, 0.3139], ["Hf", 0.2139, 0.368, 0.092], ["O", 0.6721, 0.3109, 0.8279], ["O", 0.1287, 0.7726, 0.2217], ["O", 0.9377, 0.5152, 0.3098], ["N", 0.8628, 0.2868, 0.2013], ["O", 0.7909, 0.0652, 0.0243], ["O", 0.3552, 0.0059, 0.1694], ["O", 0.9368, 0.9119, 0.1629], ["Hf", 0.9208, 0.1239, 0.1496], ["O", 0.6136, 0.9657, 0.8145], ["Hf", 0.896, 0.6793, 0.8411], ["Hf", 0.6667, 0.0423, 0.1464], ["O", 0.2357, 0.5681, 0.6582], ["O", 0.3128, 0.2326, 0.2214], ["O", 0.2875, 0.7128, 0.8617], ["Hf", 0.6788, 0.3558, 0.2065], ["N", 0.407, 0.4932, 0.4591], ["O", 0.5067, 0.913, 0.3495], ["O", 0.0932, 0.0977, 0.2367], ["O", 0.1796, 0.1252, 0.5995], ["O", 0.5327, 0.7512, 0.5473], ["O", 0.182, 0.331, 0.7145], ["Al", 0.6096, 0.2267, 0.7019], ["Hf", 0.7729, 0.1542, 0.4469], ["Hf", 0.1123, 0.712, 0.6642], ["Hf", 0.3154, 0.3486, 0.3808], ["O", 0.7422, 0.901, 0.4804], ["N", 0.2864, 0.2086, 0.9873], ["O", 0.0747, 0.6843, 0.4759], ["O", 0.2782, 0.5069, 0.9934], ["N", 0.6464, 0.8722, 0.0982], ["N", 0.7663, 0.5435, 0.8024], ["O", 0.2876, 0.7877, 0.5822], ["O", 0.4262, 0.8839, 0.9652], ["N", 0.9549, 0.1754, 0.4751], ["Hf", 0.6375, 0.9463, 0.6316], ["Al", 0.4801, 0.0186, 0.8721], ["Al", 0.0489, 0.9677, 0.8358], ["Hf", 0.1769, 0.802, 0.3848], ["N", 0.5702, 0.6952, 0.2534], ["O", 0.0718, 0.3831, 0.1849], ["O", 0.9754, 0.4232, 0.529], ["O", 0.972, 0.6332, 0.0279], ["N", 0.6899, 0.1171, 0.6094], ["O", 0.0387, 0.1601, 0.0222], ["Hf", 0.2044, 0.4855, 0.8231], ["Al", 0.8069, 0.3865, 0.8248], ["N", 0.1306, 0.883, 0.7248], ["O", 0.3798, 0.3892, 0.8245], ["Al", 0.4141, 0.8571, 0.4719], ["Hf", 0.5426, 0.4467, 0.8711], ["Hf", 0.384, 0.6185, 0.5825], ["Hf", 0.6559, 0.7503, 0.4062], ["O", 0.0404, 0.129, 0.7939], ["O", 0.41, 0.2129, 0.4488], ["O", 0.0391, 0.9256, 0.4227], ["O", 0.9292, 0.6835, 0.6436]]}, "run_times": ["r²SCAN and HSE06 on the channel's crystal in our DFT code (4 atoms): 11 s on 16 vCPUs (Intel Xeon).", "melt, quench and vibrations of the glass with PET-MAD, 6 runs (106 atoms): 945 to 2,847 s each on 4 vCPUs (AMD EPYC, Intel Xeon).", "r²SCAN relaxation of the glass in our DFT code, 6 runs (106 atoms): 215 to 670 s each on 16 vCPUs (AMD EPYC, Intel Xeon).", "levels of the glass in our DFT code, once with HSE06 and twice with dielectric-dependent PBE0, 6 runs (106 atoms): 436 to 1,176 s each on 16 vCPUs (AMD EPYC, Intel Xeon).", "melt and quench of the insulator on the channel with PET-MAD, 10 runs (282 atoms): 505 to 1,475 s each on 16 vCPUs (AMD EPYC, Intel Xeon).", "r²SCAN relaxation of the stack in our DFT code, 10 runs (372 atoms): 505 to 1,311 s each on 16 vCPUs (Intel Xeon)."]}